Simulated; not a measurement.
{"formula": "HfO2", "space_group": "Pca2_1", "property": "point defect", "of": {"defect": "interstitial C"}, "method": {"name": "DD-RSH-CAM supercell at one k-point, with the atoms relaxed from where r²SCAN left them after a search in PBEsol, and corrected for its size, with r²SCAN's changes of energy in a larger supercell of 192 atoms", "program": "VASP 6.6.1, with our DFT code for the band gap and the permittivities, and pydefect 0.10.1 for the correction", "known_error": "This sort of defect wasn't checked systematically, but donors' levels deeper than 0.1 eV were 0.4 eV from measured ones on average, and anion vacancies' 0.2 eV; those tests had no larger supercell and no relaxation in the hybrid. This method failed a later check on impurities of many sorts, though it would have passed without the cases in Ge. It missed 6 of 24 measured levels, and we allowed at most a fifth. With each missed one put at a band edge, it was off by 19% of the gap on average, and a guess of mid-gap by 28%. That leaves out 82 more, which it hadn't settled or hadn't been run for. Of the 17 in hosts other than Ge it missed 3, and was off by 14%, against that guess's 25%."}, "notes": ["Charges from +4 to −2 were calculated, in a supercell of 96 atoms whose images lie 10.5 Å apart. There, at one mean-value k-point, away from Γ, VASP relaxed 42 defect structures with PBEsol, and then, with r²SCAN, the best at each charge that the defect held. A relaxation stops, often at its first step in the second functional, once it is predicted to gain under 4 meV more in the first or 8 meV in the second, and that gain is counted. One that runs out of steps may have up to 50 meV left. The size correction (after Kumagai and Oba) uses a static permittivity of 19 to 24 by axis.", "Each charge's spin was chosen at a k-point that splits degenerate levels, and in PBEsol unless another came close there, so a higher one may be the true one. Only its likeliest places were calculated, so a lower one may have been missed. Only the nearest neighbours are listed, so longer bonds may be left out.", "The remaining notes are on the crystal's structure and ground state.", "The gap in r²SCAN is typically 20 to 30% too narrow, by our tests."], "caution": "Some of these results are doubtful; see the notes after them.", "structure": {"cell": {"a": 5.247, "b": 5.031, "c": 5.06}, "sites": [["Hf", "4a", 0.0325, 0.233, 0], ["O", "4a", 0.133, 0.43, 0.3602], ["O", "4a", 0.2321, 0.9611, 0.7499]], "relaxed_in": "r²SCAN", "starting_structure": "a calculated one from the Materials Project"}, "values": {"host_band_gap_eV": 7.19, "stable_charges": [4, 2, 1, 0, -2], "further_charges_may_be_stable": true, "transition_levels": [{"charges": "+4/+2", "above_valence_band_eV": 3.41, "below_conduction_band_eV": 3.78}, {"charges": "+2/+1", "above_valence_band_eV": 4.02, "below_conduction_band_eV": 3.17}, {"charges": "+1/0", "above_valence_band_eV": 4.08, "below_conduction_band_eV": 3.11}, {"charges": "0/-2", "above_valence_band_eV": 4.48, "below_conduction_band_eV": 2.7}]}, "ground_state": {"method": "r²SCAN", "program": "our DFT code", "energy_above_hull_meV_per_atom": 20, "magnetic_order": "none"}, "notes_on_the_results": {"notes": ["VASP then relaxed the perfect cell and seven of the defect's structures in DD-RSH-CAM, on the same lattice. The perfect cell's atoms moved by up to 0.05 Å, which gained 0.15 eV, and the defect's structures were given the same moves beforehand. The valence-band top is the perfect cell's highest level, moved by r²SCAN's step from its k-point to the true top. The gap of 7.19 eV is DD-RSH-CAM's by our DFT code on r²SCAN's structure, plus the 0.07 eV by which relaxing widened it at the cell's k-point. These values leave out spin–orbit coupling, which narrows the ground state's gap by 0.05 eV. DD-RSH-CAM's share of exact exchange falls from 100% at short range to 21% at long range, which is the inverse of the crystal's electronic permittivity, and is half way between at 0.3 Å. Where a band edge is made of d levels whose shell isn't full, DD-RSH-CAM's gap can be far too wide: by 1 to 3 eV in the monoxides from MnO to NiO (Liu et al., 2020, J. Phys.: Condens. Matter 32, 015502). In our tests it is 0.7 eV too wide in TiO₂, whose shell is empty, and in LiCoO₂, whose cobalt has no moment, it is 6.5 eV where HSE06 gives 4.2.", "With r²SCAN, VASP also relaxed the states that are stable or nearly so in a larger supercell, of 192 atoms whose images lie 14.3 Å apart, and corrected them likewise. That changed their energies by +0.22 eV at +4, +0.11 eV at +3, +0.01 eV at +2, −0.04 eV at +1, −0.06 eV at 0, −0.07 eV at −1 and −0.06 eV at −2. DD-RSH-CAM wasn't run in that cell, and its energies at those charges are given the same changes. A still larger cell might move a level by up to as much again, either way.", "As the Fermi level rises through the gap, the defect's charge goes from +4 to +2, then +1, then 0, then −2. (+4/+2) lies 3.41 eV above the valence-band top and 3.78 eV below the conduction-band bottom. It takes more than one electron at once (negative U), and there the charge +3 lies 0.19 eV higher. (+2/+1) lies 4.02 eV above the valence-band top and 3.17 eV below the conduction-band bottom. (+1/0) lies 4.08 eV above the valence-band top and 3.11 eV below the conduction-band bottom. (0/−2) lies 4.48 eV above the valence-band top and 2.70 eV below the conduction-band bottom. It takes more than one electron at once, but there the charge −1 lies 0.02 eV higher, so near that a negative U isn't shown.", "Counting from the valence-band top, the study from r²SCAN's energies, in HSE06's gap of 6.1 eV, has (+4/+2) at 2.44 eV; (+2/+1) at 3.06 eV; (+1/0) at 3.22 eV; (0/−1) at 3.62 eV; (−1/−2) at 3.72 eV. That puts (+4/+2) 3.65 eV, (+2/+1) 3.02 eV, (+1/0) 2.87 eV, (0/−1) 2.46 eV and (−1/−2) 2.37 eV below HSE06's conduction-band bottom.", "At a charge of +2, it has 2 O at 1.28 to 1.33 Å. At a charge of +1, with one unpaired electron and 65% of the atoms' spin on one C and one Hf, it has 2 O at 1.34 to 1.41 Å, and one O atom has moved 0.9 Å off its site. At a charge of 0, it has 1 O at 1.30 Å, and one O atom has moved 0.7 Å away from it. At a charge of +4, it has 3 O at 1.27 Å. At a charge of −2, it has 1 O at 1.44 Å, and one O atom has moved 0.9 Å away from it.", "The defect's own relaxation in DD-RSH-CAM gained 0.16 eV at +4, 0.12 eV at +3, 0.10 eV at +2, 0.05 eV at +1, 0.06 eV at 0, 0.05 eV at −1 and 0.05 eV at −2.", "The following capture's numbers are only for information, and aren't settled, since one of its two states isn't counted as stable. At a charge of +3 the defect can capture a hole from the valence-band top, which frees 3.60 eV. The atoms then move, by 3.5 amu^½ Å in mass-weighted distance, and give 2.25 eV to phonons, so the emission peaks at 1.34 eV. Of that relaxation, 0.31 eV is the correction for the cell's size, mostly for the ions' polarisation beyond it. The motion and its forces are only those within the cell. By the forces that set off that motion, the phonons' mean energy is 92 meV, and so the Huang–Rhys factor is 24. That makes the band 1.07 eV wide at half its height in the cold, and 1.11 eV at 300 K. The two states' parabolas cross 0.20 eV up, which is the classical barrier to capture without light. Any error in DD-RSH-CAM's gap passes into these energies. This capture is at the level (+4/+3), 3.60 eV above the valence-band top and 3.59 eV below the conduction-band bottom. That isn't among the levels above, since the state at a charge of +3 misses being stable by 0.19 eV where it comes nearest. In that state, with one unpaired electron and 56% of the atoms' spin on one C, it has 3 O at 1.35 Å.", "The charge +1 is stable by only 0.03 eV, which is within this method's error, so it may not be stable at all.", "The functionals r²SCAN, HSE06 and DD-RSH-CAM agree that this defect can turn positive (a donor level) or negative (an acceptor level), but not on its charges: in r²SCAN it is stable at a charge of +4, +2, +1, 0, −1 and −2; in HSE06 and DD-RSH-CAM at +4, +2, +1, 0 and −2. A level counts here however deep it is, and needn't dope the crystal. Further charges may be stable in HSE06 and DD-RSH-CAM. Of the levels that can be compared, (+4/+2) differs most: r²SCAN, HSE06 and DD-RSH-CAM put it 40%, 43% and 47% of the way up their gaps, and differ by 7% of the gap. These results aren't independent: each hybrid starts from r²SCAN's structures and spins and tries no other charge, and r²SCAN takes HSE06's band edges.", "Across a series of dopants between the atoms in this crystal, r²SCAN and HSE06 mostly agree on the trend of the levels that both give as values. Among 16 dopants, 75 pairs of those levels have the same charges and lie at least 5% of the gap apart in some functional, and both put 74 of these pairs in the same order. That leaves out any level that one of them doesn't settle, on which they may agree less. On whether a dopant can turn positive, negative, both or neither anywhere in the gap, they agree for 17 of the 17 whose stable charges both give. DD-RSH-CAM has too few of those levels to be compared.", "The remaining notes are on the crystal's structure and ground state.", "The crystal lies 20 meV per atom above another structure of this formula, a measured one (COD 1528988) in space group P2_1/c."]}, "run_times": {"this_property": ["Our DFT code, r²SCAN DFPT permittivity and Born charges with their ground state (12 atoms, 96 k-points, further k-points of its own for the field's response): 10 s on 16 vCPUs (AMD EPYC).", "Our DFT code, RPA@r²SCAN dielectric matrix at one q-point with its ground state (12 atoms, 4 k-points, 1,199 empty bands, 150 eV screening cutoff): 20 s on 16 vCPUs (AMD EPYC).", "Our DFT code, DD-RSH-CAM single point (12 atoms, 36 k-points): 30 s on 16 vCPUs (AMD EPYC).", "Our DFT code, DD-RSH-CAM's screened stand-in single point with band energies (12 atoms, 36 k-points, bands at 10 k-points): 87 s on 16 vCPUs (AMD EPYC).", "Our DFT code, r²SCAN single point (12 atoms, 96 k-points): 13 s on 4 vCPUs (AMD EPYC).", "Our DFT code, HSE06 single point with band energies (12 atoms, 36 k-points, bands at 10 k-points): 60 s on 16 vCPUs (AMD EPYC).", "Our DFT code, r²SCAN single point with band energies (12 atoms, 128 k-points, bands at 4 k-points): 17 s on 4 vCPUs (AMD EPYC).", "Our DFT code, r²SCAN DFPT Γ-point phonons, permittivity and Born charges with their ground state (12 atoms, 96 k-points, further k-points of its own for the field's response): 32 s on 16 vCPUs (AMD EPYC).", "pydefect, finite-size charge corrections, 53 runs: 1 to 3 s each on 4 vCPUs, summing to 1.9 min.", "Its runs, timed or not, include those on the perfect crystal, and the semilocal search for the defect's structures."]}}